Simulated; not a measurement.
{"formula": "Mg2Pd9Bi", "space_group": "P4/mmm", "property": "optical response and colour of a metal", "method": {"name": "r²SCAN", "program": "dft", "known_error": "In our tests on 21 metals, its reflectance near 633 nm missed the measured one by 4 percentage points in the median, but by 19 to 28 in copper, TiN and AuAl₂, and in an earlier test by 38 in VN."}, "notes": ["The spectrum is that of independent particles, without local fields or spin–orbit coupling. The free electrons' damping isn't calculated, but taken as 0.1 eV. The transitions between bands are smeared by 0.1 eV, and their lifetimes, which would smooth peaks and dips, are left out.", "A reflectance is a flat surface's at normal incidence, and the colour is that of its mirror reflection in daylight. They and ε are means over polarisations. The film is free-standing and has that mean ε, and the sunlight is AM1.5G. The sphere is far smaller than the wavelength, and a value for a range is a mean over photon energy.", "The lowest plasmon is taken as the first energy at which ε₁ rises through zero with an ε₂ under 2, or under 5 if that zero is sharp."], "values": {"unscreened_plasma_energy_of_free_electrons_eV": 3.93, "least_unscreened_plasma_energy_over_polarisations_eV": 3.82, "polarisation_of_plasmon_and_onset": "none, as they are those of the mean ε", "lowest_plasmon_eV": null, "interband_onset_eV": null, "reflectance_percent": {"450 nm": 63, "550 nm": 63, "633 nm": 63, "650 nm": 63}, "permittivity_at_633_nm": {"ε1": -7.5, "ε2": 26}, "interband_ε2": {"0.5 eV": 73, "0.75 eV": 55, "1 eV": 41, "1.25 eV": 35, "1.5 eV": 34, "2 eV": 25, "3 eV": 12, "5 eV": 5.3}, "plasmonic_quality_−ε1/ε2_at_633_nm": 0.28, "colour_CIELAB": {"L*": 83, "a*": 1, "b*": 0, "C*": 1}, "sunlight_absorbed_by_an_opaque_piece_percent": 35, "daylight_through_a_10_nm_film_percent": 19, "width_of_hyperbolic_range_eV": 0.0, "absorption_of_a_small_sphere_in_water_um2_per_um3": {"400 to 700 nm": 14, "700 to 1350 nm": 4.1}, "mean_interband_ε2_from_800_to_2500_nm": 46}, "structure": {"cell": {"a": 3.993, "c": 11.938}, "sites": [["Mg", "2g", 0, 0, 0.3403], ["Pd", "1c", 0.5, 0.5, 0], ["Pd", "2e", 0, 0.5, 0.5], ["Pd", "2h", 0.5, 0.5, 0.3379], ["Pd", "4i", 0, 0.5, 0.1764], ["Bi", "1a", 0, 0, 0]], "relaxed_in": "r²SCAN", "starting_structure": "a calculated one from the Alexandria database"}, "ground_state": {"method": "r²SCAN", "program": "dft", "energy_above_hull_meV_per_atom": 11, "magnetic_order": "none"}, "notes_on_the_results": {"notes": ["The free electrons' plasma energy is 3.93 eV (4.0 across c and 3.8 along c). The mean ε₁ first rises through zero at 7.47 eV, but with an ε₂ of 2.8 that is too damped to count as a plasmon. With such a loss a zero counts only if its width is under a fifth of its energy, and this one's width is more than that energy. The mean ε has no plasmon up to 24 eV.", "The mean ε₂ of the transitions between bands is already over 1 at 0.3 eV, the lowest energy that is looked at, so no onset is given.", "At 633 nm, depending on the polarisation, it reflects 65% across c and 61% along c, a contrast of 4 points.", "The absorption of a small sphere of it in water has no strong, clear peak between 0.5 and 5 eV, but rises to 98 μm² per μm³ by 5 eV. The sphere's plasmon needs ε₁ near −3.5 and a small ε₂.", "From 7.34 eV to 7.62 eV, ε₁ is negative for one polarisation and positive for another, and that is the widest of several such stretches. But to count as hyperbolic it has to be larger in size than ε₂ in both, and no such range is 0.05 eV wide. Within that stretch it comes nearest at 7.44 eV, where ε is −0.06 + 2.8i across c and 0.06 + 2.7i along c."]}, "run_times": {"this_property": ["r²SCAN single point with independent-particle optics (12 atoms, 324 k-points, 162-point k-mesh for the optics, 203 bands, k·p interpolation between the k-points): 2.6 min on 4 vCPUs (AMD EPYC)."]}}